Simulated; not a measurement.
{"material": "amorphous Y₀.₈Ti₀.₂O₁.₁₆N₀.₂₉ on GaN", "family": "amorphous insulators on GaN and silicon carbide", "design": {"channel": "GaN", "host": "Y", "guest": "Ti", "share": 0.2, "nitrogen": 0.2}, "what": "one periodic stack of amorphous Y₀.₈Ti₀.₂O₁.₁₆N₀.₂₉ and GaN(0001), with two interfaces", "formula": "Ga120Ti9Y35H18N135O57", "method": "Quenched from the melt with the learned potential PET-MAD, and partly relaxed in r²SCAN with the channel's inner planes held. The barriers use this stack's line-up, HSE06 edges for the channel, and dielectric-dependent PBE0 edges for the vibrating glass. The channel is two mirrored halves, whose backs are capped with hydrogen and face each other across a gap.", "check_against_measurements": {"summary": "Barriers for holes were compared with 18 photoemission values from three groups, mostly of simple oxides on GaN. A change of insulator within one group's values was 0.63 eV off, against 1.03 eV for predicting no change, but among the metal oxides alone it was hardly better than predicting no change. Barriers for electrons failed the same check (1.6 eV off, no better than no change), and oxynitrides, the interface's own dipole and the other properties are unchecked.", "properties": {"barrier for holes": {"bar": "missed, with an error in a change of 0.63 eV, where 0.5 was allowed and predicting no change gives 1.03", "least_change_taken_as_resolved": "0.65 eV"}}, "failed": {"barrier for electrons": "an error in a change of 1.63 eV, against a bar of 0.50 and 1.60 for predicting no change"}}, "known_limit": "Against 12 measured cases on GaN and SiC, ten of this method's conduction edges were within about 0.8 eV, as often high as low. MgO's was about 3 eV too low, and that of an oxide of Al and Ti 1.5 eV too high. So a change in the barrier for electrons between insulators was no better than predicting none.", "caveats": ["By our own rule, a cell is partly crystallised if its cations' strongest Bragg peak is over half a perfect crystal's. Glassy ones have 0.15 to 0.4 of it, and some lie between.", "The hybrid's gaps of these glasses can miss those of real films by about 2 eV either way. Silica's is 9.9 eV against a measured 8.9 (Afanas'ev and Stesmans, 2000), and MgO's barriers on GaN are 2.3 eV for holes and 0.1 for electrons, against a measured 1.2 and 2.8 (Supardan and colleagues, 2019)."], "quench_ps": 13.8, "partly_crystallised": false, "strongest_bragg_peak_of_the_cations": 0.21, "barriers_ev": {"electrons": 1.377, "holes": -0.14}, "r2scan_gap_at_one_k_point_ev": 0.955, "largest_force_left_ev_angstrom": 0.119, "structure_from_learned_potential": {"lattice_angstrom": [[9.567, 5.524, 0.0], [-9.567, 5.524, 0.0], [0.0, 0.0, 47.936]], "sites_fractional": [["Ga", 0.0132, 0.5082, 0.5852], ["Ga", 0.1754, 0.8385, 0.5887], ["Ga", 0.9999, 0.9927, 0.587], ["Ga", 0.1689, 0.3302, 0.5862], ["Ga", 0.337, 0.6639, 0.5915], ["Ga", 0.3357, 0.1706, 0.5828], ["Ga", 0.5167, 0.4979, 0.5847], ["Ga", 0.6698, 0.8386, 0.578], ["Ga", 0.5058, 0.0056, 0.5847], ["Ga", 0.6674, 0.3516, 0.5821], ["Ga", 0.8219, 0.649, 0.5851], ["Ga", 0.8353, 0.1817, 0.5878], ["N", 0.1797, 0.6752, 0.5733], ["N", 0.3371, 0.0034, 0.572], ["N", 0.1627, 0.1609, 0.5723], ["N", 0.3417, 0.4975, 0.5745], ["N", 0.5002, 0.8337, 0.5724], ["N", 0.4974, 0.3318, 0.5681], ["N", 0.6698, 0.6732, 0.5702], ["N", 0.8372, 0.0093, 0.5737], ["N", 0.6699, 0.1783, 0.5725], ["N", 0.8466, 0.5013, 0.5695], ["N", 0.9963, 0.8233, 0.5742], ["N", 0.0071, 0.3368, 0.5724], ["Ga", 0.169, 0.6685, 0.5324], ["Ga", 0.3331, 0.9997, 0.5313], ["Ga", 0.166, 0.1664, 0.5313], ["Ga", 0.3344, 0.5002, 0.5326], ["Ga", 0.497, 0.8321, 0.531], ["Ga", 0.4994, 0.333, 0.5289], ["Ga", 0.667, 0.666, 0.5296], ["Ga", 0.8363, 0.0037, 0.5312], ["Ga", 0.6675, 0.1683, 0.5314], ["Ga", 0.8359, 0.5004, 0.5299], ["Ga", 0.0002, 0.8313, 0.5324], ["Ga", 0.001, 0.3342, 0.5316], ["N", 0.0, 0.5, 0.5178], ["N", 0.1667, 0.8333, 0.5178], ["N", 0.0, 0.0, 0.5178], ["N", 0.1667, 0.3333, 0.5178], ["N", 0.3333, 0.6667, 0.5178], ["N", 0.3333, 0.1667, 0.5178], ["N", 0.5, 0.5, 0.5178], ["N", 0.6667, 0.8333, 0.5178], ["N", 0.5, 0.0, 0.5178], ["N", 0.6667, 0.3333, 0.5178], ["N", 0.8333, 0.6667, 0.5178], ["N", 0.8333, 0.1667, 0.5178], ["Ga", 0.0, 0.5, 0.477], ["Ga", 0.1667, 0.8333, 0.477], ["Ga", 0.0, 0.0, 0.477], ["Ga", 0.1667, 0.3333, 0.477], ["Ga", 0.3333, 0.6667, 0.477], ["Ga", 0.3333, 0.1667, 0.477], ["Ga", 0.5, 0.5, 0.477], ["Ga", 0.6667, 0.8333, 0.477], ["Ga", 0.5, 0.0, 0.477], ["Ga", 0.6667, 0.3333, 0.477], ["Ga", 0.8333, 0.6667, 0.477], ["Ga", 0.8333, 0.1667, 0.477], ["N", 0.1667, 0.6667, 0.4636], ["N", 0.3333, 1.0, 0.4636], ["N", 0.1667, 0.1667, 0.4636], ["N", 0.3333, 0.5, 0.4636], ["N", 0.5, 0.8333, 0.4636], ["N", 0.5, 0.3333, 0.4636], ["N", 0.6667, 0.6667, 0.4636], ["N", 0.8333, 1.0, 0.4636], ["N", 0.6667, 0.1667, 0.4636], ["N", 0.8333, 0.5, 0.4636], ["N", 0.0, 0.8333, 0.4636], ["N", 1.0, 0.3333, 0.4636], ["Ga", 0.1667, 0.6667, 0.4228], ["Ga", 0.3333, 1.0, 0.4228], ["Ga", 0.1667, 0.1667, 0.4228], ["Ga", 0.3333, 0.5, 0.4228], ["Ga", 0.5, 0.8333, 0.4228], ["Ga", 0.5, 0.3333, 0.4228], ["Ga", 0.6667, 0.6667, 0.4228], ["Ga", 0.8333, 1.0, 0.4228], ["Ga", 0.6667, 0.1667, 0.4228], ["Ga", 0.8333, 0.5, 0.4228], ["Ga", 0.0, 0.8333, 0.4228], ["Ga", 1.0, 0.3333, 0.4228], ["N", 0.0, 0.5, 0.4094], ["N", 0.1667, 0.8333, 0.4094], ["N", 0.0, 0.0, 0.4094], ["N", 0.1667, 0.3333, 0.4094], ["N", 0.3333, 0.6667, 0.4094], ["N", 0.3333, 0.1667, 0.4094], ["N", 0.5, 0.5, 0.4094], ["N", 0.6667, 0.8333, 0.4094], ["N", 0.5, 0.0, 0.4094], ["N", 0.6667, 0.3333, 0.4094], ["N", 0.8333, 0.6667, 0.4094], ["N", 0.8333, 0.1667, 0.4094], ["Ga", 0.0, 0.5, 0.3686], ["Ga", 0.1667, 0.8333, 0.3686], ["Ga", 0.0, 0.0, 0.3686], ["Ga", 0.1667, 0.3333, 0.3686], ["Ga", 0.3333, 0.6667, 0.3686], ["Ga", 0.3333, 0.1667, 0.3686], ["Ga", 0.5, 0.5, 0.3686], ["Ga", 0.6667, 0.8333, 0.3686], ["Ga", 0.5, 0.0, 0.3686], ["Ga", 0.6667, 0.3333, 0.3686], ["Ga", 0.8333, 0.6667, 0.3686], ["Ga", 0.8333, 0.1667, 0.3686], ["N", 0.1667, 0.6667, 0.3552], ["N", 0.3333, 1.0, 0.3552], ["N", 0.1667, 0.1667, 0.3552], ["N", 0.3333, 0.5, 0.3552], ["N", 0.5, 0.8333, 0.3552], ["N", 0.5, 0.3333, 0.3552], ["N", 0.6667, 0.6667, 0.3552], ["N", 0.8333, 1.0, 0.3552], ["N", 0.6667, 0.1667, 0.3552], ["N", 0.8333, 0.5, 0.3552], ["N", 0.0, 0.8333, 0.3552], ["N", 1.0, 0.3333, 0.3552], ["H", 0.3333, 1.0, 0.334], ["H", 0.1667, 0.1667, 0.334], ["H", 0.3333, 0.5, 0.334], ["H", 0.5, 0.8333, 0.334], ["H", 0.6667, 0.6667, 0.334], ["H", 0.6667, 0.1667, 0.334], ["H", 0.8333, 0.5, 0.334], ["H", 0.0, 0.8333, 0.334], ["H", 1.0, 0.3333, 0.334], ["Ga", 0.9989, 0.4988, 0.9991], ["Ga", 0.1688, 0.8286, 0.0002], ["Ga", 0.9976, 0.9965, 0.0015], ["Ga", 0.1712, 0.3336, 0.9978], ["Ga", 0.3306, 0.6633, 0.9981], ["Ga", 0.3319, 0.1639, 0.9998], ["Ga", 0.4982, 0.4982, 0.9992], ["Ga", 0.6683, 0.8344, 0.002], ["Ga", 0.5006, 0.9988, 0.0069], ["Ga", 0.6604, 0.3316, 0.0002], ["Ga", 0.8331, 0.665, 0.0075], ["Ga", 0.8395, 0.1642, 0.9948], ["N", 0.1656, 0.6621, 0.0135], ["N", 0.3329, 0.9977, 0.0142], ["N", 0.1651, 0.1635, 0.0131], ["N", 0.3343, 0.501, 0.0131], ["N", 0.4975, 0.8298, 0.0137], ["N", 0.4962, 0.3314, 0.0139], ["N", 0.6659, 0.6655, 0.0141], ["N", 0.8342, 0.0026, 0.0138], ["N", 0.6716, 0.1664, 0.0117], ["N", 0.8303, 0.4958, 0.0138], ["N", 0.0023, 0.8311, 0.0142], ["N", 0.9996, 0.3308, 0.0114], ["Ga", 0.1668, 0.6656, 0.0539], ["Ga", 0.332, 0.0002, 0.0551], ["Ga", 0.167, 0.1675, 0.0538], ["Ga", 0.3328, 0.4998, 0.0535], ["Ga", 0.4986, 0.8308, 0.0549], ["Ga", 0.4992, 0.3333, 0.0542], ["Ga", 0.6647, 0.6658, 0.0552], ["Ga", 0.834, 0.0019, 0.0542], ["Ga", 0.6701, 0.1683, 0.0541], ["Ga", 0.8337, 0.498, 0.055], ["Ga", 0.0019, 0.8348, 0.0553], ["Ga", 0.0003, 0.3324, 0.0528], ["N", 0.0, 0.5, 0.0675], ["N", 0.1667, 0.8333, 0.0675], ["N", 0.0, 0.0, 0.0675], ["N", 0.1667, 0.3333, 0.0675], ["N", 0.3333, 0.6667, 0.0675], ["N", 0.3333, 0.1667, 0.0675], ["N", 0.5, 0.5, 0.0675], ["N", 0.6667, 0.8333, 0.0675], ["N", 0.5, 0.0, 0.0675], ["N", 0.6667, 0.3333, 0.0675], ["N", 0.8333, 0.6667, 0.0675], ["N", 0.8333, 0.1667, 0.0675], ["Ga", 0.0, 0.5, 0.1084], ["Ga", 0.1667, 0.8333, 0.1084], ["Ga", 0.0, 0.0, 0.1084], ["Ga", 0.1667, 0.3333, 0.1084], ["Ga", 0.3333, 0.6667, 0.1084], ["Ga", 0.3333, 0.1667, 0.1084], ["Ga", 0.5, 0.5, 0.1084], ["Ga", 0.6667, 0.8333, 0.1084], ["Ga", 0.5, 0.0, 0.1084], ["Ga", 0.6667, 0.3333, 0.1084], ["Ga", 0.8333, 0.6667, 0.1084], ["Ga", 0.8333, 0.1667, 0.1084], ["N", 0.1667, 0.6667, 0.1217], ["N", 0.3333, 1.0, 0.1217], ["N", 0.1667, 0.1667, 0.1217], ["N", 0.3333, 0.5, 0.1217], ["N", 0.5, 0.8333, 0.1217], ["N", 0.5, 0.3333, 0.1217], ["N", 0.6667, 0.6667, 0.1217], ["N", 0.8333, 1.0, 0.1217], ["N", 0.6667, 0.1667, 0.1217], ["N", 0.8333, 0.5, 0.1217], ["N", 0.0, 0.8333, 0.1217], ["N", 1.0, 0.3333, 0.1217], ["Ga", 0.1667, 0.6667, 0.1625], ["Ga", 0.3333, 1.0, 0.1625], ["Ga", 0.1667, 0.1667, 0.1625], ["Ga", 0.3333, 0.5, 0.1625], ["Ga", 0.5, 0.8333, 0.1625], ["Ga", 0.5, 0.3333, 0.1625], ["Ga", 0.6667, 0.6667, 0.1625], ["Ga", 0.8333, 1.0, 0.1625], ["Ga", 0.6667, 0.1667, 0.1625], ["Ga", 0.8333, 0.5, 0.1625], ["Ga", 0.0, 0.8333, 0.1625], ["Ga", 1.0, 0.3333, 0.1625], ["N", 0.0, 0.5, 0.1759], ["N", 0.1667, 0.8333, 0.1759], ["N", 0.0, 0.0, 0.1759], ["N", 0.1667, 0.3333, 0.1759], ["N", 0.3333, 0.6667, 0.1759], ["N", 0.3333, 0.1667, 0.1759], ["N", 0.5, 0.5, 0.1759], ["N", 0.6667, 0.8333, 0.1759], ["N", 0.5, 0.0, 0.1759], ["N", 0.6667, 0.3333, 0.1759], ["N", 0.8333, 0.6667, 0.1759], ["N", 0.8333, 0.1667, 0.1759], ["Ga", 0.0, 0.5, 0.2167], ["Ga", 0.1667, 0.8333, 0.2167], ["Ga", 0.0, 0.0, 0.2167], ["Ga", 0.1667, 0.3333, 0.2167], ["Ga", 0.3333, 0.6667, 0.2167], ["Ga", 0.3333, 0.1667, 0.2167], ["Ga", 0.5, 0.5, 0.2167], ["Ga", 0.6667, 0.8333, 0.2167], ["Ga", 0.5, 0.0, 0.2167], ["Ga", 0.6667, 0.3333, 0.2167], ["Ga", 0.8333, 0.6667, 0.2167], ["Ga", 0.8333, 0.1667, 0.2167], ["N", 0.1667, 0.6667, 0.2301], ["N", 0.3333, 1.0, 0.2301], ["N", 0.1667, 0.1667, 0.2301], ["N", 0.3333, 0.5, 0.2301], ["N", 0.5, 0.8333, 0.2301], ["N", 0.5, 0.3333, 0.2301], ["N", 0.6667, 0.6667, 0.2301], ["N", 0.8333, 1.0, 0.2301], ["N", 0.6667, 0.1667, 0.2301], ["N", 0.8333, 0.5, 0.2301], ["N", 0.0, 0.8333, 0.2301], ["N", 1.0, 0.3333, 0.2301], ["H", 0.3333, 1.0, 0.2514], ["H", 0.1667, 0.1667, 0.2514], ["H", 0.3333, 0.5, 0.2514], ["H", 0.5, 0.8333, 0.2514], ["H", 0.6667, 0.6667, 0.2514], ["H", 0.6667, 0.1667, 0.2514], ["H", 0.8333, 0.5, 0.2514], ["H", 0.0, 0.8333, 0.2514], ["H", 1.0, 0.3333, 0.2514], ["Y", 0.1643, 0.4495, 0.7451], ["O", 0.9882, 0.9755, 0.6249], ["O", 0.6727, 0.8425, 0.9644], ["Y", 0.9337, 0.5928, 0.7045], ["N", 0.2637, 0.6411, 0.7808], ["O", 0.3333, 0.6746, 0.9598], ["O", 0.5238, 0.0062, 0.6225], ["O", 0.1021, 0.8052, 0.9086], ["Ti", 0.141, 0.1332, 0.8827], ["O", 0.7475, 0.0342, 0.6821], ["Y", 0.4758, 0.324, 0.9353], ["N", 0.1463, 0.2988, 0.8731], ["Y", 0.072, 0.2842, 0.9253], ["O", 0.9697, 0.9584, 0.9634], ["Ti", 0.2823, 0.2763, 0.6464], ["O", 0.5197, 0.5122, 0.9055], ["Ti", 0.234, 0.5196, 0.8104], ["O", 0.8496, 0.6287, 0.7443], ["O", 0.0077, 0.4339, 0.9098], ["Y", 0.1453, 0.131, 0.7068], ["O", 0.2765, 0.3575, 0.7217], ["N", 0.5834, 0.4083, 0.7677], ["O", 0.1008, 0.1049, 0.7521], ["O", 0.8353, 0.2092, 0.6259], ["N", 0.3886, 0.4345, 0.6678], ["Y", 0.7328, 0.84, 0.6963], ["Y", 0.5161, 0.8372, 0.6491], ["O", 0.9371, 0.2573, 0.7455], ["N", 0.1276, 0.0407, 0.8489], ["N", 0.8619, 0.0376, 0.8092], ["O", 0.6922, 0.7902, 0.6495], ["O", 0.3766, 0.234, 0.6201], ["Y", 0.8034, 0.4218, 0.762], ["Y", 0.6597, 0.6243, 0.7532], ["Y", 0.033, 0.8426, 0.6554], ["O", 0.3572, 0.6152, 0.8397], ["O", 0.567, 0.0111, 0.7781], ["O", 0.8105, 0.8078, 0.8536], ["Ti", 0.1821, 0.7282, 0.7624], ["O", 0.0117, 0.516, 0.6234], ["Y", 0.9149, 0.09, 0.6495], ["O", 0.0478, 0.24, 0.6815], ["O", 0.4151, 0.9253, 0.6771], ["O", 0.2346, 0.5652, 0.7003], ["Y", 0.4039, 0.07, 0.6477], ["Y", 0.5491, 0.3352, 0.7053], ["O", 0.2204, 0.8148, 0.8512], ["Y", 0.7753, 0.9752, 0.8786], ["Y", 0.3399, 0.2998, 0.762], ["Y", 0.284, 0.0022, 0.8252], ["O", 0.5658, 0.9878, 0.8913], ["N", 0.1307, 0.7712, 0.6913], ["Ti", 0.8314, 0.9732, 0.9424], ["Ti", 0.4071, 0.5454, 0.7021], ["O", 0.4928, 0.7344, 0.6924], ["N", 0.6756, 0.4978, 0.6111], ["Y", 0.8046, 0.4009, 0.6425], ["Y", 0.8959, 0.0537, 0.7618], ["Y", 0.6815, 0.5094, 0.8786], ["Y", 0.152, 0.4828, 0.6535], ["O", 0.8947, 0.5711, 0.8645], ["Y", 0.0819, 0.2061, 0.8242], ["Y", 0.6896, 0.1123, 0.8157], ["Y", 0.3681, 0.4815, 0.8715], ["Y", 0.96, 0.4144, 0.8648], ["N", 0.2318, 0.3694, 0.7932], ["N", 0.851, 0.1534, 0.9533], ["Y", 0.6255, 0.5725, 0.6518], ["O", 0.2419, 0.1188, 0.6672], ["O", 0.217, 0.8811, 0.7841], ["O", 0.6198, 0.894, 0.8406], ["N", 0.5128, 0.1222, 0.8428], ["Y", 0.0276, 0.7996, 0.8673], ["O", 0.2844, 0.1728, 0.9077], ["Ti", 0.6104, 0.1573, 0.8765], ["O", 0.1926, 0.3359, 0.9605], ["O", 0.15, 0.3042, 0.6261], ["O", 0.1715, 0.8273, 0.9625], ["O", 0.0591, 0.4082, 0.8266], ["O", 0.645, 0.7359, 0.7929], ["O", 0.9375, 0.4248, 0.678], ["O", 0.7908, 0.1911, 0.8632], ["O", 0.6097, 0.571, 0.704], ["O", 0.8401, 0.6168, 0.6643], ["O", 0.4379, 0.5871, 0.7434], ["O", 0.9815, 0.5069, 0.9612], ["Y", 0.8539, 0.2361, 0.7027], ["O", 0.9578, 0.9434, 0.6868], ["Y", 0.4988, 0.7926, 0.7627], ["Y", 0.5075, 0.674, 0.9346], ["N", 0.9796, 0.0533, 0.9091], ["O", 0.6476, 0.33, 0.9624], ["O", 0.7202, 0.8695, 0.7417], ["O", 0.204, 0.8928, 0.6257], ["O", 0.3711, 0.1658, 0.7269], ["Y", 0.4045, 0.8082, 0.8646], ["Ti", 0.7393, 0.8498, 0.8216], ["Ti", 0.2928, 0.7761, 0.6992], ["O", 0.0393, 0.5575, 0.7457], ["O", 0.3303, 0.1453, 0.9622], ["O", 0.3528, 0.6543, 0.899], ["O", 0.5124, 0.5092, 0.9615], ["N", 0.343, 0.6498, 0.6301], ["N", 0.3334, 0.8284, 0.7383], ["Y", 0.1563, 0.6608, 0.9338], ["O", 0.75, 0.3255, 0.8043], ["N", 0.6509, 0.3136, 0.9009], ["Y", 0.5591, 0.3334, 0.8128], ["O", 0.5911, 0.2866, 0.6644], ["Y", 0.8058, 0.3323, 0.9367], ["Y", 0.1505, 0.9835, 0.9375], ["Y", 0.4012, 0.0408, 0.7583], ["O", 0.3687, 0.1648, 0.7932], ["O", 0.5268, 0.445, 0.8478], ["O", 0.7051, 0.8482, 0.9141], ["O", 0.734, 0.3346, 0.7207]]}, "structure_after_r2scan": {"lattice_angstrom": [[9.567, 5.524, 0.0], [-9.567, 5.524, 0.0], [0.0, 0.0, 47.936]], "sites_fractional": [["Ga", 0.0094, 0.5073, 0.5853], ["Ga", 0.1722, 0.8382, 0.5889], ["Ga", 0.998, 0.9936, 0.587], ["Ga", 0.1673, 0.3307, 0.5861], ["Ga", 0.3324, 0.6613, 0.5913], ["Ga", 0.3336, 0.1703, 0.5832], ["Ga", 0.5139, 0.4981, 0.5849], ["Ga", 0.6685, 0.8385, 0.5789], ["Ga", 0.503, 0.0055, 0.5851], ["Ga", 0.665, 0.3514, 0.5825], ["Ga", 0.8193, 0.6488, 0.5854], ["Ga", 0.8338, 0.1818, 0.5877], ["N", 0.1759, 0.6744, 0.5732], ["N", 0.3347, 0.0032, 0.5721], ["N", 0.1617, 0.1615, 0.5722], ["N", 0.3396, 0.4972, 0.5741], ["N", 0.4986, 0.8338, 0.5728], ["N", 0.4953, 0.3315, 0.5683], ["N", 0.6682, 0.6732, 0.5703], ["N", 0.8354, 0.0095, 0.5735], ["N", 0.6675, 0.1779, 0.5726], ["N", 0.8429, 0.501, 0.5696], ["N", 0.9942, 0.8238, 0.5742], ["N", 0.0055, 0.3372, 0.5723], ["Ga", 0.1685, 0.6686, 0.5326], ["Ga", 0.3329, 0.9999, 0.5316], ["Ga", 0.166, 0.1665, 0.5315], ["Ga", 0.3341, 0.5001, 0.5327], ["Ga", 0.497, 0.8322, 0.5314], ["Ga", 0.4991, 0.3328, 0.5292], ["Ga", 0.6669, 0.6663, 0.5299], ["Ga", 0.8358, 0.0035, 0.5315], ["Ga", 0.6671, 0.1684, 0.5317], ["Ga", 0.8356, 0.5004, 0.5301], ["Ga", 0.9997, 0.8312, 0.5327], ["Ga", 0.0009, 0.3343, 0.5318], ["N", 0.0, 0.5, 0.5178], ["N", 0.1667, 0.8333, 0.5178], ["N", 0.0, 0.0, 0.5178], ["N", 0.1667, 0.3333, 0.5178], ["N", 0.3333, 0.6667, 0.5178], ["N", 0.3333, 0.1667, 0.5178], ["N", 0.5, 0.5, 0.5178], ["N", 0.6667, 0.8333, 0.5178], ["N", 0.5, 0.0, 0.5178], ["N", 0.6667, 0.3333, 0.5178], ["N", 0.8333, 0.6667, 0.5178], ["N", 0.8333, 0.1667, 0.5178], ["Ga", 0.0, 0.5, 0.477], ["Ga", 0.1667, 0.8333, 0.477], ["Ga", 0.0, 0.0, 0.477], ["Ga", 0.1667, 0.3333, 0.477], ["Ga", 0.3333, 0.6667, 0.477], ["Ga", 0.3333, 0.1667, 0.477], ["Ga", 0.5, 0.5, 0.477], ["Ga", 0.6667, 0.8333, 0.477], ["Ga", 0.5, 0.0, 0.477], ["Ga", 0.6667, 0.3333, 0.477], ["Ga", 0.8333, 0.6667, 0.477], ["Ga", 0.8333, 0.1667, 0.477], ["N", 0.1667, 0.6667, 0.4636], ["N", 0.3333, 1.0, 0.4636], ["N", 0.1667, 0.1667, 0.4636], ["N", 0.3333, 0.5, 0.4636], ["N", 0.5, 0.8333, 0.4636], ["N", 0.5, 0.3333, 0.4636], ["N", 0.6667, 0.6667, 0.4636], ["N", 0.8333, 1.0, 0.4636], ["N", 0.6667, 0.1667, 0.4636], ["N", 0.8333, 0.5, 0.4636], ["N", 0.0, 0.8333, 0.4636], ["N", 1.0, 0.3333, 0.4636], ["Ga", 0.1667, 0.6667, 0.4228], ["Ga", 0.3333, 1.0, 0.4228], ["Ga", 0.1667, 0.1667, 0.4228], ["Ga", 0.3333, 0.5, 0.4228], ["Ga", 0.5, 0.8333, 0.4228], ["Ga", 0.5, 0.3333, 0.4228], ["Ga", 0.6667, 0.6667, 0.4228], ["Ga", 0.8333, 1.0, 0.4228], ["Ga", 0.6667, 0.1667, 0.4228], ["Ga", 0.8333, 0.5, 0.4228], ["Ga", 0.0, 0.8333, 0.4228], ["Ga", 1.0, 0.3333, 0.4228], ["N", 0.0, 0.5, 0.4094], ["N", 0.1667, 0.8333, 0.4094], ["N", 0.0, 0.0, 0.4094], ["N", 0.1667, 0.3333, 0.4094], ["N", 0.3333, 0.6667, 0.4094], ["N", 0.3333, 0.1667, 0.4094], ["N", 0.5, 0.5, 0.4094], ["N", 0.6667, 0.8333, 0.4094], ["N", 0.5, 0.0, 0.4094], ["N", 0.6667, 0.3333, 0.4094], ["N", 0.8333, 0.6667, 0.4094], ["N", 0.8333, 0.1667, 0.4094], ["Ga", 0.0, 0.5, 0.3686], ["Ga", 0.1667, 0.8333, 0.3686], ["Ga", 0.0, 0.0, 0.3686], ["Ga", 0.1667, 0.3333, 0.3686], ["Ga", 0.3333, 0.6667, 0.3686], ["Ga", 0.3333, 0.1667, 0.3686], ["Ga", 0.5, 0.5, 0.3686], ["Ga", 0.6667, 0.8333, 0.3686], ["Ga", 0.5, 0.0, 0.3686], ["Ga", 0.6667, 0.3333, 0.3686], ["Ga", 0.8333, 0.6667, 0.3686], ["Ga", 0.8333, 0.1667, 0.3686], ["N", 0.1667, 0.6667, 0.3552], ["N", 0.3333, 1.0, 0.3552], ["N", 0.1667, 0.1667, 0.3552], ["N", 0.3333, 0.5, 0.3552], ["N", 0.5, 0.8333, 0.3552], ["N", 0.5, 0.3333, 0.3552], ["N", 0.6667, 0.6667, 0.3552], ["N", 0.8333, 1.0, 0.3552], ["N", 0.6667, 0.1667, 0.3552], ["N", 0.8333, 0.5, 0.3552], ["N", 0.0, 0.8333, 0.3552], ["N", 1.0, 0.3333, 0.3552], ["H", 0.3333, 1.0, 0.334], ["H", 0.1667, 0.1667, 0.334], ["H", 0.3333, 0.5, 0.334], ["H", 0.5, 0.8333, 0.334], ["H", 0.6667, 0.6667, 0.334], ["H", 0.6667, 0.1667, 0.334], ["H", 0.8333, 0.5, 0.334], ["H", 0.0, 0.8333, 0.334], ["H", 1.0, 0.3333, 0.334], ["Ga", 0.9974, 0.4986, 0.9987], ["Ga", 0.1673, 0.8283, 0.9998], ["Ga", 0.9956, 0.9963, 0.0011], ["Ga", 0.1694, 0.3331, 0.9973], ["Ga", 0.3284, 0.6629, 0.9981], ["Ga", 0.3303, 0.1636, 0.9996], ["Ga", 0.4967, 0.4984, 0.999], ["Ga", 0.6669, 0.8341, 0.0018], ["Ga", 0.4994, 0.9988, 0.0064], ["Ga", 0.6582, 0.3319, 0.9998], ["Ga", 0.8322, 0.6653, 0.007], ["Ga", 0.8377, 0.1644, 0.9944], ["N", 0.1638, 0.6621, 0.0135], ["N", 0.3318, 0.9972, 0.0141], ["N", 0.1635, 0.1634, 0.013], ["N", 0.3323, 0.5003, 0.013], ["N", 0.4963, 0.8298, 0.0137], ["N", 0.4945, 0.3314, 0.0139], ["N", 0.665, 0.6653, 0.0141], ["N", 0.8327, 0.0026, 0.0137], ["N", 0.67, 0.167, 0.0117], ["N", 0.8292, 0.4961, 0.0136], ["N", 0.0012, 0.8315, 0.0141], ["N", 0.9986, 0.3309, 0.0113], ["Ga", 0.1665, 0.6655, 0.0537], ["Ga", 0.3319, 0.0001, 0.0548], ["Ga", 0.1666, 0.1676, 0.0535], ["Ga", 0.3324, 0.4996, 0.0533], ["Ga", 0.4985, 0.8309, 0.0547], ["Ga", 0.4988, 0.3333, 0.054], ["Ga", 0.6646, 0.6657, 0.0549], ["Ga", 0.8339, 0.0021, 0.054], ["Ga", 0.6699, 0.1683, 0.0537], ["Ga", 0.8335, 0.4981, 0.0547], ["Ga", 0.0018, 0.8348, 0.055], ["Ga", 0.0002, 0.3323, 0.0525], ["N", 0.0, 0.5, 0.0675], ["N", 0.1667, 0.8333, 0.0675], ["N", 0.0, 0.0, 0.0675], ["N", 0.1667, 0.3333, 0.0675], ["N", 0.3333, 0.6667, 0.0675], ["N", 0.3333, 0.1667, 0.0675], ["N", 0.5, 0.5, 0.0675], ["N", 0.6667, 0.8333, 0.0675], ["N", 0.5, 0.0, 0.0675], ["N", 0.6667, 0.3333, 0.0675], ["N", 0.8333, 0.6667, 0.0675], ["N", 0.8333, 0.1667, 0.0675], ["Ga", 0.0, 0.5, 0.1084], ["Ga", 0.1667, 0.8333, 0.1084], ["Ga", 0.0, 0.0, 0.1084], ["Ga", 0.1667, 0.3333, 0.1084], ["Ga", 0.3333, 0.6667, 0.1084], ["Ga", 0.3333, 0.1667, 0.1084], ["Ga", 0.5, 0.5, 0.1084], ["Ga", 0.6667, 0.8333, 0.1084], ["Ga", 0.5, 0.0, 0.1084], ["Ga", 0.6667, 0.3333, 0.1084], ["Ga", 0.8333, 0.6667, 0.1084], ["Ga", 0.8333, 0.1667, 0.1084], ["N", 0.1667, 0.6667, 0.1217], ["N", 0.3333, 1.0, 0.1217], ["N", 0.1667, 0.1667, 0.1217], ["N", 0.3333, 0.5, 0.1217], ["N", 0.5, 0.8333, 0.1217], ["N", 0.5, 0.3333, 0.1217], ["N", 0.6667, 0.6667, 0.1217], ["N", 0.8333, 1.0, 0.1217], ["N", 0.6667, 0.1667, 0.1217], ["N", 0.8333, 0.5, 0.1217], ["N", 0.0, 0.8333, 0.1217], ["N", 1.0, 0.3333, 0.1217], ["Ga", 0.1667, 0.6667, 0.1625], ["Ga", 0.3333, 1.0, 0.1625], ["Ga", 0.1667, 0.1667, 0.1625], ["Ga", 0.3333, 0.5, 0.1625], ["Ga", 0.5, 0.8333, 0.1625], ["Ga", 0.5, 0.3333, 0.1625], ["Ga", 0.6667, 0.6667, 0.1625], ["Ga", 0.8333, 1.0, 0.1625], ["Ga", 0.6667, 0.1667, 0.1625], ["Ga", 0.8333, 0.5, 0.1625], ["Ga", 0.0, 0.8333, 0.1625], ["Ga", 1.0, 0.3333, 0.1625], ["N", 0.0, 0.5, 0.1759], ["N", 0.1667, 0.8333, 0.1759], ["N", 0.0, 0.0, 0.1759], ["N", 0.1667, 0.3333, 0.1759], ["N", 0.3333, 0.6667, 0.1759], ["N", 0.3333, 0.1667, 0.1759], ["N", 0.5, 0.5, 0.1759], ["N", 0.6667, 0.8333, 0.1759], ["N", 0.5, 0.0, 0.1759], ["N", 0.6667, 0.3333, 0.1759], ["N", 0.8333, 0.6667, 0.1759], ["N", 0.8333, 0.1667, 0.1759], ["Ga", 0.0, 0.5, 0.2167], ["Ga", 0.1667, 0.8333, 0.2167], ["Ga", 0.0, 0.0, 0.2167], ["Ga", 0.1667, 0.3333, 0.2167], ["Ga", 0.3333, 0.6667, 0.2167], ["Ga", 0.3333, 0.1667, 0.2167], ["Ga", 0.5, 0.5, 0.2167], ["Ga", 0.6667, 0.8333, 0.2167], ["Ga", 0.5, 0.0, 0.2167], ["Ga", 0.6667, 0.3333, 0.2167], ["Ga", 0.8333, 0.6667, 0.2167], ["Ga", 0.8333, 0.1667, 0.2167], ["N", 0.1667, 0.6667, 0.2301], ["N", 0.3333, 1.0, 0.2301], ["N", 0.1667, 0.1667, 0.2301], ["N", 0.3333, 0.5, 0.2301], ["N", 0.5, 0.8333, 0.2301], ["N", 0.5, 0.3333, 0.2301], ["N", 0.6667, 0.6667, 0.2301], ["N", 0.8333, 1.0, 0.2301], ["N", 0.6667, 0.1667, 0.2301], ["N", 0.8333, 0.5, 0.2301], ["N", 0.0, 0.8333, 0.2301], ["N", 1.0, 0.3333, 0.2301], ["H", 0.3333, 1.0, 0.2514], ["H", 0.1667, 0.1667, 0.2514], ["H", 0.3333, 0.5, 0.2514], ["H", 0.5, 0.8333, 0.2514], ["H", 0.6667, 0.6667, 0.2514], ["H", 0.6667, 0.1667, 0.2514], ["H", 0.8333, 0.5, 0.2514], ["H", 0.0, 0.8333, 0.2514], ["H", 1.0, 0.3333, 0.2514], ["Y", 0.1545, 0.4521, 0.7453], ["O", 0.9814, 0.9757, 0.6247], ["O", 0.6687, 0.839, 0.9644], ["Y", 0.9184, 0.5918, 0.7052], ["N", 0.2482, 0.6382, 0.7812], ["O", 0.3282, 0.6746, 0.9601], ["O", 0.5145, 0.0052, 0.6228], ["O", 0.095, 0.804, 0.9086], ["Ti", 0.1334, 0.1331, 0.8831], ["O", 0.7367, 0.0347, 0.6831], ["Y", 0.4681, 0.3242, 0.9348], ["N", 0.1381, 0.298, 0.8737], ["Y", 0.0625, 0.285, 0.925], ["O", 0.9654, 0.9572, 0.9633], ["Ti", 0.2722, 0.2705, 0.6465], ["O", 0.508, 0.5128, 0.9057], ["Ti", 0.2207, 0.5196, 0.8113], ["O", 0.8371, 0.6307, 0.7451], ["O", 0.997, 0.4334, 0.9091], ["Y", 0.136, 0.1346, 0.7066], ["O", 0.263, 0.3567, 0.7223], ["N", 0.5701, 0.4079, 0.768], ["O", 0.0908, 0.0994, 0.7518], ["O", 0.8302, 0.2073, 0.6257], ["N", 0.3805, 0.4242, 0.6687], ["Y", 0.7205, 0.8405, 0.697], ["Y", 0.5033, 0.8323, 0.6487], ["O", 0.9332, 0.2525, 0.7444], ["N", 0.1143, 0.0394, 0.8492], ["N", 0.8485, 0.0364, 0.8096], ["O", 0.6873, 0.7973, 0.6481], ["O", 0.3694, 0.2285, 0.6206], ["Y", 0.7894, 0.424, 0.7628], ["Y", 0.6464, 0.6243, 0.7538], ["Y", 0.0278, 0.8473, 0.6561], ["O", 0.3452, 0.6163, 0.8404], ["O", 0.549, 0.0089, 0.7786], ["O", 0.7957, 0.8052, 0.8544], ["Ti", 0.1663, 0.7258, 0.7629], ["O", 0.0015, 0.5114, 0.6233], ["Y", 0.8983, 0.0802, 0.6499], ["O", 0.0389, 0.2414, 0.6798], ["O", 0.4025, 0.9164, 0.6774], ["O", 0.2257, 0.5635, 0.6996], ["Y", 0.3958, 0.0673, 0.649], ["Y", 0.5393, 0.335, 0.7057], ["O", 0.2067, 0.8128, 0.8509], ["Y", 0.7628, 0.9745, 0.8786], ["Y", 0.3251, 0.2969, 0.7628], ["Y", 0.27, 0.0004, 0.8252], ["O", 0.5528, 0.9872, 0.8917], ["N", 0.1178, 0.7671, 0.6911], ["Ti", 0.8264, 0.9729, 0.9419], ["Ti", 0.3966, 0.5415, 0.7025], ["O", 0.4843, 0.7268, 0.6906], ["N", 0.6708, 0.4975, 0.6115], ["Y", 0.7957, 0.4025, 0.6432], ["Y", 0.8875, 0.0503, 0.7621], ["Y", 0.6716, 0.5165, 0.8784], ["Y", 0.1391, 0.4758, 0.6538], ["O", 0.8812, 0.5737, 0.8635], ["Y", 0.0666, 0.2079, 0.8256], ["Y", 0.6738, 0.1089, 0.8159], ["Y", 0.358, 0.4837, 0.8719], ["Y", 0.9401, 0.4141, 0.8646], ["N", 0.2183, 0.368, 0.7944], ["N", 0.8452, 0.153, 0.9531], ["Y", 0.6188, 0.5768, 0.6521], ["O", 0.2258, 0.1083, 0.667], ["O", 0.1993, 0.8784, 0.7845], ["O", 0.6062, 0.893, 0.841], ["N", 0.5, 0.1208, 0.8432], ["Y", 0.0161, 0.7995, 0.8675], ["O", 0.2778, 0.1696, 0.9077], ["Ti", 0.5973, 0.1566, 0.8767], ["O", 0.1867, 0.3326, 0.9598], ["O", 0.1494, 0.3068, 0.6254], ["O", 0.167, 0.826, 0.9623], ["O", 0.0452, 0.4088, 0.8275], ["O", 0.6321, 0.7375, 0.7931], ["O", 0.9286, 0.4268, 0.6782], ["O", 0.7766, 0.1888, 0.8631], ["O", 0.6013, 0.5702, 0.7044], ["O", 0.8312, 0.6191, 0.6643], ["O", 0.4262, 0.5891, 0.7431], ["O", 0.9781, 0.5044, 0.961], ["Y", 0.8443, 0.2377, 0.7029], ["O", 0.9453, 0.9455, 0.6867], ["Y", 0.4854, 0.792, 0.7638], ["Y", 0.5014, 0.6753, 0.9347], ["N", 0.9698, 0.0524, 0.9091], ["O", 0.6425, 0.3311, 0.9622], ["O", 0.7064, 0.8697, 0.7418], ["O", 0.196, 0.8894, 0.6258], ["O", 0.3606, 0.1662, 0.7268], ["Y", 0.3909, 0.8085, 0.865], ["Ti", 0.7261, 0.8491, 0.8222], ["Ti", 0.2777, 0.7709, 0.6995], ["O", 0.0256, 0.5556, 0.7454], ["O", 0.3273, 0.1444, 0.9622], ["O", 0.3405, 0.6554, 0.8999], ["O", 0.5082, 0.5097, 0.9614], ["N", 0.3345, 0.6428, 0.6296], ["N", 0.3186, 0.8239, 0.7388], ["Y", 0.152, 0.66, 0.9332], ["O", 0.7352, 0.323, 0.8047], ["N", 0.6452, 0.3191, 0.9003], ["Y", 0.5453, 0.3318, 0.8131], ["O", 0.583, 0.2807, 0.6653], ["Y", 0.7983, 0.3338, 0.9361], ["Y", 0.1464, 0.9829, 0.9374], ["Y", 0.3832, 0.0367, 0.7584], ["O", 0.356, 0.1623, 0.7933], ["O", 0.516, 0.4475, 0.8479], ["O", 0.6957, 0.8492, 0.9141], ["O", 0.728, 0.3401, 0.7212]]}, "definitions": "The barrier for holes is the channel's valence edge less the insulator's, and that for electrons is the insulator's conduction edge less the channel's. By our own rule, the glass's valence edge passes over one filled level for every 20 anions, which in oxides usually puts it 0.2 to 0.7 eV under the highest, and with nitrogen can put it further. Its conduction edge passes over up to as many empty levels that are spread over fewer than ten atoms.", "run_times": ["r²SCAN and HSE06 on the channel's crystal (4 atoms): 11 s on 16 vCPUs (Intel Xeon).", "melt, quench and vibrations of the glass with PET-MAD, 6 runs (98 atoms): 692 to 1,966 s each on 4 vCPUs (AMD EPYC, Intel Xeon).", "r²SCAN relaxation of the glass in the DFT code, 6 runs (98 atoms): 188 to 644 s each on 16 vCPUs (Intel Xeon).", "levels of the glass in the DFT code, once with HSE06 and twice with dielectric-dependent PBE0, 6 runs (98 atoms): 347 to 699 s each on 16 vCPUs (Intel Xeon).", "melt and quench of the insulator on the channel with PET-MAD, 10 runs (284 atoms): 998 to 2,232 s each on 16 vCPUs (AMD EPYC).", "r²SCAN relaxation of the stack in the DFT code, 10 runs (374 atoms): 447 to 1,255 s each on 16 vCPUs (Intel Xeon)."]}